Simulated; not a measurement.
{"formula": "La3IrSn3Ge2", "space_group": "P-62m", "property": "Mössbauer parameters", "of": {"nucleus": "119Sn"}, "method": {"name": "r²SCAN", "program": "dft", "known_error": "In our tests its isomer shifts missed 27 measured ones by 0.12 mm/s on average, and its splittings were typically a quarter off, and too large for tin(II)."}, "notes": ["The parameters are for atoms at rest. Velocities are for the γ ray of 23.87 keV. The splitting has the sign of eQVzz, for the excited level's tabulated quadrupole moment Q of −132 mb (Stone, IAEA, INDC(NDS)-0833, 2021).", "The isomer shift is against CaSnO₃ or SnO₂, from the density at the nucleus by a straight line that is fitted to the measured shifts of 27 sites. How well it ranks similar crystals hasn't been tested.", "Spin–orbit coupling is left out, which can move the gradients at and beside Ir and Sn. In our tests it moved some heavy elements' by next to nothing, and Bi's in Bi₂Se₃ by over half."], "values": {"sites": {"Sn": {"isomer_shift_mm_per_s": 2.05, "quadrupole_splitting_mm_per_s": 1.04, "Vzz_1e21_V_per_m2": -12.5, "asymmetry": 0.25, "Vzz_axis": "along c"}}}, "structure": {"cell": {"a": 7.735, "c": 4.378}, "sites": [["La", "3f", 0.4047, 0, 0], ["Ir", "1a", 0, 0, 0], ["Sn", "3g", 0.7658, 0, 0.5], ["Ge", "2d", "1/3", "2/3", 0.5]], "relaxed_in": "r²SCAN", "starting_structure": "a calculated one from the Alexandria database"}, "ground_state": {"method": "r²SCAN", "program": "dft", "energy_above_hull_meV_per_atom": 98, "magnetic_order": "none"}, "notes_on_the_results": {"notes": ["By Löwdin's projections, Sn's valence shell holds 1.42 s and 2.65 p electrons, of which the p orbital along the axis of Vzz holds 1.01 electrons, and the two across it 0.82 each on average. These counts move charge from anions to cations, so they compare only between sites with like neighbours, and to about 0.03 electron. In our tests an imbalance of under 0.2 electron followed the gradient poorly. In a few test crystals an s electron was worth about +3.6 mm/s of shift, and a p electron −0.4."]}, "run_times": {"this_property": ["r²SCAN single point with electric field gradients (9 atoms, 2,299 k-points): 23 s on 16 vCPUs (AMD EPYC).", "r²SCAN single point with electric field gradients (9 atoms, 1,215 k-points): 50 s on 4 vCPUs (AMD EPYC).", "r²SCAN single point (9 atoms, 539 k-points): 43 s on 4 vCPUs (AMD EPYC).", "Together these used 12 vCPU-minutes."]}}